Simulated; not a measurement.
{"film": "amorphous Hf₂Si₂O₅N₂", "guest": "Ga", "charge": "+1", "method": "Plane-wave PAW DFT in our DFT code, at Γ, in fixed periodic cells with one added atom of the guest. Many starts were proposed by a learned potential, and r²SCAN found every structure here, with a cutoff of 330 eV, coarse grids and a held total spin. Energies are single points at those structures, with a free spin and the program's search for lower electronic states, in r²SCAN, r²SCAN+rVV10 and PBEsol at 570 eV, and in HSE06 and DD-PBE0 at 510 eV. (The cutoffs are smooth, and the program's warnings quote their upper ends, 10% higher.) Another method may prefer another site, spin or path than r²SCAN's. DD-PBE0 is PBE0 with 1/ε∞ of exact exchange, here 0.27. A full shell with a wide gap was tested for a magnetic state only in r²SCAN. There is no spin–orbit coupling, and no thermal or zero-point term. A cell's highest filled and lowest empty Kohn–Sham levels are given where they lie at the guest, shifted for its images, which can put them outside the gap.", "cells": "The film is modelled by 6 periodic cells, with no surface, which were chosen from 12 for a low energy, a wide gap and few dangling bonds. First the learned potential PET-MAD-S 1.6 quenched them from the melt at a median rate of about 70 K/ps, with springs to keep hot anions from pairing. r²SCAN, in an earlier build of our DFT code, then aged each by keeping whichever of over 100 local disturbances lowered it, and r²SCAN+rVV10 relaxed it to zero stress. This record uses 2 of them.", "check_against_measurements": "This film and charge haven't been checked. In the method's main check, which it missed, singly charged ions' barriers in SiO₂ and As₂Se₃ were about a quarter too low. Six looser comparisons were from 56% too low to 31% too high, and four disputed or doubtful measurements were missed by factors of 2 to 9.", "known_errors": "Cells' barriers scatter by a median 21% of their mean. A missed chain leaves a barrier too high, and a missed site too low. Searched twice as hard from another seed, 11 barriers under 2.8 eV moved by a mean of 7% (37% at worst). Higher ones are usually too high: 11 moved by a mean of 12% (39% at worst), mostly downwards. The RPA, at r²SCAN's structures, differed from 113 full shells' barriers by a mean of 4%, and VASP's r²SCAN from 14 barriers by 1%. In cells four times as large, 9 barriers at charge +1 moved by a mean of 1.4%, and 3 other saddles weren't found again. Real films have rarer and deeper traps, and other defects, than a few small cells do.", "film_alone": {"atoms_in_a_cell": {"Hf": 20, "N": 20, "O": 50, "Si": 20}, "density_g_per_cm3": 6.31, "r²SCAN_permittivity_at_Γ_as_a_median_of_three_cells": {"static": 11.9, "optical": 3.76}, "gap_at_Γ_eV": {"r²SCAN": 3.48, "r²SCAN+rVV10": 3.44, "PBEsol": 3.03, "HSE06": 4.38, "DD-PBE0": 5.3}}, "definitions": "A cell's barrier is the highest top on the lowest chain of hops found that takes the guest from its lowest site to a site at least 10 Å away, and counts from the lowest site. The search, in r²SCAN, pulled the guest from the low sites in many directions, ran elastic bands between some of them, converged the saddles that mattered, and relaxed to both sides of each. The other methods were run only at the first site and r²SCAN's one or two highest tops, so they can miss their own highest. It's that atom's own barrier, with no field and no other defect. The charge is the whole cell's, and the barrier has no correction for its images. The film's strain energy is that of its atoms as they stand, with the guest taken away, over the untouched film. Its lasting change compares the last site with the first, each emptied and relaxed. Two of the film's atoms count as bonded up to 0.33 Å over their covalent radii's sum, unless both are Si, Ge, B or P and they share two or more N, O or C neighbours. A bond is listed as broken or made only if their distance also changes by over 0.5 Å, and a metal's contacts with metals, Si or Ge aren't listed.", "this_charge's_mean_energy_over_the_stablest_at_mid-gap_eV": {"r²SCAN": 0.0, "HSE06": 0.09}, "mean_barrier_eV": {"r²SCAN": 2.85, "r²SCAN+rVV10": 2.87, "PBEsol": 2.61, "HSE06": 2.84, "DD-PBE0": 2.86}, "methods_spread_percent_of_r²SCAN's": 9, "methods_agree_on_the_cells'_order": true, "rates": {"about": "log₁₀ of the rate a second of such a move, from each method's mean barrier, with an assumed prefactor of 10¹³ a second, no field, and the film and the charge unchanged. An error of 0.2 eV is 1.5 powers of ten at 400 °C.", "100 °C": {"r²SCAN": -25.5, "r²SCAN+rVV10": -25.8, "PBEsol": -22.3, "HSE06": -25.4, "DD-PBE0": -25.6, "r²SCAN's_slowest_and_fastest_cells": [-25.5, -25.5]}, "400 °C": {"r²SCAN": -8.3, "r²SCAN+rVV10": -8.5, "PBEsol": -6.5, "HSE06": -8.3, "DD-PBE0": -8.4, "r²SCAN's_slowest_and_fastest_cells": [-8.3, -8.3]}}, "by_cell": {"cell 2": {"search": "4 paths that a learned potential proposed, 250 pulls and 20 bands met 59 sites and 15 converged saddles, in 8,234 force calls, of which the last 4,865 gained little or nothing.", "barrier_eV": {"r²SCAN+rVV10": 2.88, "PBEsol": 2.55, "HSE06": 2.81, "DD-PBE0": 2.84}, "r²SCAN": {"lowest_site": {"film's_bonds_changed": {"broken": {"Hf–O": 1}, "made": {"Hf–O": 1}}, "neighbours_Å": "O 1.98, O 2.01, O 2.35, Hf 3.18, Hf 3.19", "guest's_Bader_charge_e": 0.78, "cell's_moment_μB": 0, "lowest_empty_level": {"over_the_film's_valence_edge_eV": 2.9, "share_on_the_guest": 0.22}, "film's_strain_energy_eV": 1.55, "atoms_within_3.6_Å_of_the_guest_xyz": "O -0.13 1.22 1.55; O 0.21 1.81 -0.85; O -1.80 0.44 -1.45; Si -1.12 1.92 -1.75; O 2.46 1.49 0.08; O 2.64 -1.19 0.70; Si -1.36 1.03 2.61; O -2.60 0.51 1.76; Hf 1.31 -2.67 1.12; Hf 2.90 -0.25 -1.32; Hf 1.07 2.90 0.92; Si -2.25 -0.80 -2.48; N -0.70 -1.05 -3.28"}, "highest_top": {"distance_from_the_lowest_site_Å": 7.6, "film's_bonds_changed_since_then": {"broken": {"Hf–O": 1}, "made": {"Hf–O": 1}}, "neighbours_Å": "O 1.92, O 1.93, Si 2.57", "guest's_Bader_charge_e": 0.79, "cell's_moment_μB": 0, "highest_filled_level": {"over_the_film's_valence_edge_eV": 0.14, "share_on_the_guest": 0.43}, "film's_strain_energy_eV": 1.8}, "hops": [{"top_eV": 2.21, "neighbours_at_the_top_Å": "O 2.07, O 2.13, O 2.35, Hf 2.75", "next_site_eV": 0.62, "neighbours_there_Å": "N 2.21, O 2.38", "guest_moves_Å": 5.7, "film's_largest_move_Å": 0.7}, {"neighbours_at_the_top_Å": "O 2.15", "next_site_eV": 0.54, "neighbours_there_Å": "N 2.21", "guest_moves_Å": 2.3, "film's_largest_move_Å": 0.3, "lesser_sites_passed": 1}, {"neighbours_at_the_top_Å": "O 1.92, O 1.93, Si 2.57", "next_site_eV": 1.39, "neighbours_there_Å": "O 2.04, O 2.15", "guest_moves_Å": 4.4, "film's_largest_move_Å": 0.4, "lesser_sites_passed": 1}, {"top_eV": 2.1, "neighbours_at_the_top_Å": "O 2.11, O 2.26", "next_site_eV": 1.64, "neighbours_there_Å": "O 2.10, O 2.31", "guest_moves_Å": 0.2, "film's_largest_move_Å": 1.6}, {"top_eV": 2.37, "neighbours_at_the_top_Å": "O 1.95, O 2.06, Hf 2.94", "next_site_eV": 1.6, "neighbours_there_Å": "N 2.12, O 2.21, Hf 3.16", "guest_moves_Å": 3.8, "film's_largest_move_Å": 0.3, "lesser_sites_passed": 2}], "film's_bonds_changed_at_the_end": {"broken": {"Hf–O": 2, "Hf–N": 1}, "made": {"Hf–O": 3}}, "lasting_change_in_the_film_eV": 0.44}}}, "run_times": ["further relaxations at one charge, in r²SCAN at the searches' cutoff, in our DFT code, 2 runs (111 atoms): 83 to 84 s each on one H100.", "a stretch of the search for hops, in r²SCAN at the searches' cutoff, in our DFT code, 4 runs (111 atoms): 385 to 841 s each on one H100.", "searches for saddles and their ends with a learned potential, and not DFT, 4 runs (111 atoms): 432 to 602 s each on one shared H100.", "saddles from proposed paths, in r²SCAN, in our DFT code, with no result as it stopped with an error: 9 s on one H100.", "saddles from proposed paths, in r²SCAN at the searches' cutoff, in our DFT code (111 atoms): 2,555 s on 16 vCPUs (Intel Xeon Platinum 8488C).", "bands that could complete a lower chain, in r²SCAN at the searches' cutoff, in our DFT code, 2 runs (111 atoms): 41 to 55 s each on one H100.", "single points in r²SCAN, with the search for lower states, in our DFT code, 7 runs (110 to 111 atoms): 139 to 1,041 s each on 8 vCPUs (AMD EPYC 9755).", "single points in r²SCAN, then r²SCAN+rVV10, then PBEsol, with the search for lower states, in our DFT code, 4 runs (111 atoms): 177 to 314 s each on 8 vCPUs (AMD EPYC 9755).", "single points in HSE06, then DD-PBE0, with the search for lower states, in our DFT code, 4 runs (111 atoms): 19 to 30 s each on one H100.", "relaxations of the film with the guest taken out, in r²SCAN at the searches' cutoff, in our DFT code, 2 runs (110 atoms): 309 to 368 s each on 4 vCPUs (AMD EPYC 9755).", "saddles from proposed paths, in r²SCAN at the searches' cutoff, in our DFT code (111 atoms): 75 s on one H100."]}